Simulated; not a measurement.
{"formula": "Na3YSc2Te6", "space_group": "C2/m", "property": "electric field gradients and quadrupole couplings", "method": {"name": "r²SCAN+rVV10", "program": "dft", "known_error": "In our tests on 74 crystals, 83 quadrupole couplings of various elements lay typically 10% from the measured ones, and within 25% four times in five, though small ones can be far off."}, "notes": ["The gradients are for atoms at rest. Vzz is the tensor's principal value of largest size. A coupling is the size of eQVzz/h, for the isotope's tabulated quadrupole moment Q (Stone, IAEA, INDC(NDS)-0833, 2021). A site's number counts its element's sites in the structure's order.", "Spin–orbit coupling is left out, which can move the gradients at and beside Te. In our tests it moved some heavy elements' by next to nothing, and Bi's in Bi₂Se₃ by over half.", "The remaining notes are on the crystal's structure and ground state.", "Without spin–orbit coupling, a narrow gap in r²SCAN+rVV10 of a compound of Sb, Te, Hg or Tl can be too wide as well as too narrow.", "With spin–orbit coupling a gap in r²SCAN+rVV10 is usually too narrow, so it needn't be nearer the real one than the gap without."], "caution": "Some of these results are doubtful; see the notes after them.", "structure": {"cell": {"a": 7.405, "b": 12.828, "c": 7.816, "beta": 108.43}, "sites": [["Na", "2a", 0, 0, 0], ["Na", "4g", 0, 0.3376, 0], ["Y", "2d", 0, 0.5, 0.5], ["Sc", "4h", 0, 0.1674, 0.5], ["Te", "4i", 0.2304, 0, 0.7266], ["Te", "8j", 0.2484, 0.3275, 0.7274]], "relaxed_in": "r²SCAN+rVV10", "starting_structure": "a calculated one from the Alexandria database"}, "values": {"sites": {"Na1": {"Vzz_1e21_V_per_m2": -0.28, "asymmetry": 0.11, "Vzz_axis": "towards a neighbouring Te", "isotope": "23Na", "quadrupole_coupling_size_MHz": 0.694, "highest_NQR_line_MHz": 0.348}, "Na2": {"Vzz_1e21_V_per_m2": 0.141, "asymmetry": 0.89, "Vzz_axis": "at 84° to its shortest bond (to Te)", "isotope": "23Na", "quadrupole_coupling_size_MHz": 0.356, "highest_NQR_line_MHz": 0.2}, "Y": {"Vzz_1e21_V_per_m2": 0.051, "asymmetry": 0.31}, "Sc": {"Vzz_1e21_V_per_m2": -0.37, "asymmetry": 0.04, "isotope": "45Sc", "quadrupole_coupling_size_MHz": 1.97, "highest_NQR_line_MHz": 0.422}, "Te1": {"Vzz_1e21_V_per_m2": -3.92, "asymmetry": 0.14}, "Te2": {"Vzz_1e21_V_per_m2": -3.76, "asymmetry": 0.22}}}, "ground_state": {"method": "r²SCAN+rVV10", "program": "dft", "energy_above_hull_meV_per_atom": 5, "magnetic_order": "none"}, "notes_on_the_results": {"notes": ["Where the asymmetry is near 1, Vzz's sign and axis say little."]}, "run_times": {"this_property": ["r²SCAN+rVV10 single point with electric field gradients (12 atoms, 5×5×5 k-mesh): 22 s on 16 vCPUs (Intel Xeon)."]}}